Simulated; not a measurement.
{"material": "amorphous Al₆₅Si₃₅ oxynitride with 25% N", "nominal_atomic_percent": {"Al": 26.12, "N": 14.96, "O": 44.87, "Si": 14.06}, "how_its_cells_were_made": "The learned potential PET-MAD-S 1.6 cooled 6 melts of about 100 atoms (starting temperature 3500 to 4100 K) at 78 to 91 K/ps, with its pressure corrected to DFT's, to 45% of their starting temperature, and then to 300 K in a few ps. VASP, in r²SCAN+rVV10 without spin, then relaxed each glass's atoms and volume at 0 K. Springs kept the hot anions from pairing. So fast a quench leaves more disorder than a real glass has, and the composition may really crystallise or unmix.", "cell": "Number 3 of 6. One cell's values scatter about the glass's.", "atoms_in_the_cell": {"Al": 27, "N": 15, "O": 46, "Si": 14}, "structure": {"method": "A learned potential's quench, last relaxed in r²SCAN+rVV10 by our DFT code.", "cubic_cell_side_angstrom": 10.58, "positions_angstrom": {"Al": [[10.26, 3.66, 5.65], [7.36, 1.35, 1.03], [0.7, 6.99, 2.79], [3.48, 8.26, 3.12], [5.83, 4.05, 0.05], [9.88, 1.25, 0.24], [2.4, 4.62, 6.49], [1.64, 1.77, 1.0], [6.74, 4.83, 4.93], [3.42, 2.75, 8.97], [4.06, 5.76, 8.67], [9.09, 7.57, 8.75], [4.33, 9.27, 0.49], [1.31, 0.88, 6.18], [6.44, 6.88, 10.33], [6.2, 2.86, 3.23], [0.7, 2.58, 8.51], [1.66, 9.12, 0.29], [8.06, 9.58, 10.11], [8.58, 7.41, 4.36], [6.43, 8.33, 2.43], [6.65, 6.41, 7.14], [1.26, 6.98, 5.31], [0.17, 10.21, 8.24], [9.04, 6.91, 1.18], [7.28, 3.23, 6.77], [9.75, 5.13, 7.78]], "N": [[2.93, 2.09, 2.14], [9.8, 3.39, 3.86], [9.26, 4.98, 1.23], [4.86, 1.57, 3.61], [4.45, 1.23, 8.67], [8.79, 10.45, 1.01], [1.84, 0.43, 7.83], [7.15, 3.03, 4.88], [10.05, 3.93, 9.13], [5.05, 7.32, 3.06], [0.0, 8.07, 1.46], [8.13, 7.62, 10.32], [5.77, 2.64, 1.26], [0.82, 0.08, 0.96], [1.02, 5.11, 2.66]], "O": [[10.26, 1.13, 9.11], [2.02, 2.35, 9.98], [6.94, 2.08, 7.97], [8.49, 8.92, 5.17], [6.27, 4.72, 6.66], [3.74, 5.48, 7.05], [7.57, 6.28, 5.11], [3.59, 5.1, 2.47], [0.99, 8.77, 9.22], [7.36, 4.56, 9.92], [2.31, 3.37, 7.74], [5.91, 4.67, 3.36], [2.67, 6.72, 9.23], [6.87, 0.44, 10.09], [2.77, 3.42, 4.43], [6.42, 9.97, 8.02], [4.72, 0.2, 1.15], [7.71, 1.93, 2.72], [8.34, 6.4, 7.71], [2.22, 0.97, 4.73], [5.84, 8.37, 0.63], [0.14, 2.64, 1.42], [1.54, 7.67, 6.86], [2.99, 8.51, 1.39], [10.2, 10.0, 3.47], [2.4, 5.65, 4.93], [10.29, 6.95, 4.34], [4.41, 4.15, 9.55], [8.02, 7.5, 2.61], [0.37, 2.33, 6.55], [9.14, 9.34, 8.63], [5.68, 5.66, 0.94], [1.96, 7.75, 3.78], [5.97, 7.86, 6.47], [0.56, 5.05, 6.43], [5.67, 6.54, 8.81], [3.93, 9.73, 3.85], [8.52, 2.45, 0.22], [5.76, 10.43, 5.61], [3.22, 9.66, 9.79], [8.86, 3.99, 6.66], [0.0, 6.61, 8.63], [4.0, 9.43, 7.31], [8.83, 1.01, 4.99], [0.0, 10.19, 6.2], [6.47, 9.94, 3.09]], "Si": [[4.51, 1.62, 1.79], [9.5, 10.13, 4.96], [8.49, 2.31, 4.1], [2.42, 4.79, 3.53], [3.1, 1.91, 3.82], [1.44, 7.38, 8.43], [8.89, 4.03, 10.34], [6.12, 0.88, 8.64], [3.34, 10.51, 8.35], [5.54, 9.33, 6.79], [5.31, 10.49, 4.07], [5.05, 5.79, 2.48], [10.3, 4.05, 2.3], [10.18, 9.76, 1.85]]}}, "density": {"method": "The volume that VASP's r²SCAN+rVV10 gave after the learned potential's quench.", "known_error": "It was 4% from the measured density (root mean square) in 45 oxide glasses and dense films.", "g_per_cm3": 2.9}, "thermal_conductivity": {"method": "Calculated by the harmonic theory of Allen and Feldman, in r²SCAN+rVV10 without spin, by our plane-wave PAW DFT code. That relaxed the cell's atoms again at its volume, to 0.003 eV/Å, and found its force constants by perturbation theory, at 500 eV and Γ. They were interpolated to 4×4×4 wavevectors, with the long-ranged forces of the Born charges. A mode's diffusivity sums its couplings to the others by the heat flux, and we gave that sum's delta function a Gaussian's standard deviation of 1.6 meV, which is four spacings of the lower half of the modes. The modes have Bose–Einstein statistics, and the structure is frozen at every temperature. Anharmonicity, the long free paths of sound waves, any electrons' heat and a film's interfaces are left out.", "known_error": "It usually reads low, and it failed its check on films. For about 55 bulk oxide glasses at room temperature, it gave a median 0.8 of the measured value, and 0.65 to 1.1 for eight in ten. About a quarter of those were measured as diffusivities, which we multiplied by our own heat capacities. For 19 oxide and nitride films the median was 0.8 too, but that range was 0.5 to 1.6, and it predicted the changes between one laboratory's films no better than assuming none. In–Zn and In–Ga–Zn oxides read 0.45 to 0.75, and no oxide of Hf or Zr could be checked. Other temperatures are nearly unchecked, and the cold values can be much lower still, as Si₃N₄'s was at 100 K.", "at_300_k_w_per_m_k": 1.29, "along_x_y_and_z_at_300_k_w_per_m_k": [1.3, 1.28, 1.29], "by_temperature_w_per_m_k": {"100 K": 0.511, "150 K": 0.796, "200 K": 1.01, "250 K": 1.17, "300 K": 1.29, "400 K": 1.45, "500 K": 1.54, "600 K": 1.6}}, "dielectric_response": {"method": "Perturbation theory in r²SCAN+rVV10 by our DFT code, on a shifted 2×2×2 mesh, with the ions' part from the harmonic modes at Γ. One soft mode can dominate that part in a cell.", "known_error": "These weren't themselves checked against measurements. In 356 oxide cells both constants were a median 2% above those of a method in VASP, whose static constant erred by about 25% against measured oxides. That one was 1.6 to 1.8 times too high for five of nine films with much La or Zr, and only 0.4 to 0.6 of the four highest measured constants, those of Nb₂O₅, SrTa₂O₆, LaLuO₃ and a bismuth borate.", "electronic_dielectric_constant": 2.95, "static_dielectric_constant": 7.72, "mean_born_charges_e": {"Al": 2.74, "N": -2.16, "O": -1.85, "Si": 3.13}}, "run_times": ["r²SCAN+rVV10 relaxation, perturbation theory with a field and Allen–Feldman sums in our DFT code (102 atoms): 339 s on 16 vCPUs (AMD EPYC)."]}